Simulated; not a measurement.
{"what": "The passage of one Cs atom through monolayer 1T-PtSe₂ with one Pt vacancy.", "series": ["Metals through monolayer 1T-PtSe₂ with one Pt vacancy (the metal changes)", "Cs through openings in monolayer 1T-PtSe₂ (the opening changes)", "Cs through sheets with one metal vacancy (the sheet changes)"], "method": "Plane-wave PAW DFT in our DFT code, with a smooth cutoff about 570 eV, Gaussian smearing of 0.01 eV, a dipole correction and a search for lower electronic states at each minimum and top. Structures, and every value that names no other method, are from r²SCAN+rVV10 on Γ alone, at its own lattice constant. The values of HSE06+rVV10, rev-vdW-DF2, RPBE are single points at those structures, and not their own minima or saddles. HSE06's rVV10 has our DFT code's own fitted damping. RPBE has no dispersion. Each value under energies includes the change that r²SCAN+rVV10 gave on a Γ-centred 3×3 k-mesh. The periodic cell is neutral, with one guest, and the sheet free-standing, with no substrate, metal film or field. Energies are static, with no zero-point or thermal terms, and with collinear spin and no spin–orbit coupling.", "search": "The learned potential PET-MAD-S 1.6 proposed the structures: it dropped the atom on up to ten spots of each face (or of one, where they're alike) and put it at 16 random places in the sheet, all within 2.7 Å of the defect's middle, and relaxed 4 ways through, of which 2 had their minima relaxed in DFT. The minima and tops given here were then relaxed in r²SCAN+rVV10, with every atom free and the cell fixed, the tops by a climbing elastic band. The atom was also dropped into the widest channel in r²SCAN+rVV10 itself. The path is the lowest over all those hops, which may be joined through copies by symmetry. Hops that looked far lower than the highest weren't climbed. No path was tried on which the atom stays behind in place of one of the sheet's, so a lower route may exist. In the empty opening one Se has moved into the Pt site. If no minimum had that Se back and the guest on that site, one was started so.", "lab_check": "The barriers are unchecked, as we found no measured one for a metal's passage through a known opening. Against related measurements, mostly on supported sheets or bulk crystals, r²SCAN+rVV10 missed two of our marks. Taking a top under the free atom's energy plus 0.3 eV as passable, it gave 4 of 5 reported outcomes (3 of them inferred with DFT's help), but not the only one that was blocked, Au at bilayer silica. For K on graphene it gave a binding 46% (0.46 eV) stronger, and a height just over 7% lower, than those on graphite, against marks of 25% and 7%. It met our marks on 6 bond lengths in graphene's holes (1.2% off on average; 4 are EXAFS fits of N-doped carbon powders) and on adatoms' sites and magnetism (5 of 6 right, but not Co's site).", "known_errors": "The search can miss a lower path or minimum. A second one, with other random starts and twice the effort, moved 5 of 58 random cases' barriers by over 0.1 eV: one down by 0.4 eV (53%), and four up by 8 to 14%. Another learned potential led DFT to a barrier over 0.1 eV lower in 2 of 27 (by 4 to 5%), and to such a deeper minimum in 1 of 28 (by 7% of its binding). Cells about twice as large moved 10 barriers by 0.05 eV on average (1.5% of their mean, but 45% of the smallest), and their binding energies by up to 7%, though the cases that depend most on the k-mesh weren't among them. In 4 cases VASP, on the same structures, differed by up to 0.02 eV in the barrier (at most 8%) and up to 0.13 eV in the binding energy (29% of that one).", "definitions": "A minimum counts if the guest has pulled none of the sheet's atoms from its place and lies within 3.5 Å of the defect's axis, or else only where no other was found. A landing is the lowest such one that an atom dropped from that side relaxed into, which can lie within the sheet, or at which the proposed paths stopped at over 1.8 Å from the middle on that side, if the way from there has the same top. A barrier is the path's top over that landing, so it leaves out the energy to get away again afterwards. The binding energy is the free atom's and the empty sheet's, less that of the deepest minimum that counts, which needn't lie on the path. A height is over the sheet's middle plane, as that lies about the atom. The solid metal is bcc Cs. Here the atoms also count as in their places if all are within 1 Å of their sites in the perfect lattice, though moves and changed bonds count from the rebuilt empty opening.", "empty_sheet": {"cell": "Se32Pt15", "unstrained_lattice_constant_A": 3.684, "faces_are_alike": false, "widest_straight_channel_radius_to_the_nuclei_A": 1.81, "cell_moment_muB": {"r²SCAN+rVV10": 0.0, "HSE06+rVV10": 0.0, "rev-vdW-DF2": 0.0, "RPBE": 0.0}, "highest_filled_and_lowest_empty_level_from_the_upper_vacuum_eV": {"r²SCAN+rVV10": [-5.44, -4.6], "HSE06+rVV10": [-5.63, -4.49]}, "about": "This is the lowest form that was found from starts near the plain cut. One whose atoms have hopped to other sites could be lower.", "largest_move_as_the_opening_relaxed_A": 2.25, "rebuilt": "Its lowest form that was found, which is used here, has moved one Se from a height of -1.3 to -0.2 Å."}, "free_atom_moment_muB": {"r²SCAN+rVV10": 1.0, "HSE06+rVV10": 1.0, "rev-vdW-DF2": 1.0, "RPBE": 1.0}, "energies": {"barrier_from_above_eV": {"r²SCAN+rVV10": 2.4, "HSE06+rVV10": 2.33, "rev-vdW-DF2": 2.15, "RPBE": 2.28}, "barrier_from_below_eV": {"r²SCAN+rVV10": 2.68, "HSE06+rVV10": 2.58, "rev-vdW-DF2": 2.42, "RPBE": 2.43}, "binding_energy_eV": {"r²SCAN+rVV10": 3.24, "HSE06+rVV10": 3.26, "rev-vdW-DF2": 2.82, "RPBE": 2.29}, "top_over_the_free_atom_eV": {"r²SCAN+rVV10": -0.56, "HSE06+rVV10": -0.68, "rev-vdW-DF2": -0.4, "RPBE": 0.13}, "deepest_minimum_over_the_solid_metal_eV": {"r²SCAN+rVV10": -2.46}, "top_over_the_solid_metal_eV": {"r²SCAN+rVV10": 0.22}, "deepest_minimum_over_an_adatom_on_the_perfect_sheet_eV": {"r²SCAN+rVV10": -1.02, "HSE06+rVV10": -1.13, "rev-vdW-DF2": -0.87, "RPBE": -0.75}, "top_over_an_adatom_on_the_perfect_sheet_eV": {"r²SCAN+rVV10": 1.66, "HSE06+rVV10": 1.46, "rev-vdW-DF2": 1.55, "RPBE": 1.68}}, "agreement": {"barrier_from_above": "The 4 functionals span 0.25 eV (10% of r²SCAN+rVV10's value), and agree on the sign.", "binding_energy": "The 4 functionals span 0.97 eV (30% of r²SCAN+rVV10's value), and agree on the sign.", "top_over_the_free_atom": "The 4 functionals span 0.81 eV (145% of r²SCAN+rVV10's value), and differ in sign."}, "rates": {"about": "log₁₀ of the passages a second of an atom at the upper landing, by Arrhenius's law with an assumed, and not calculated, attempt frequency of 10¹³ per second. It leaves out getting away on the far side, and the atom's leaving by easier ways.", "at_100_C": {"r²SCAN+rVV10": -19.4, "HSE06+rVV10": -18.5, "rev-vdW-DF2": -16.0, "RPBE": -17.8, "spread_in_decades": 3.4}, "at_400_C": {"r²SCAN+rVV10": -5.0, "HSE06+rVV10": -4.4, "rev-vdW-DF2": -3.1, "RPBE": -4.1, "spread_in_decades": 1.9}}, "landing_from_above": {"height_A": 4.07, "nearest_neighbours_A": {"Se": [3.43, 3.51, 3.52]}, "guest_hirshfeld_moment_muB": 0.01, "guest_bader_charge_e": 0.87, "sheet_bonds_opened": ["Se–Se from 2.61 to 3.36 Å"], "largest_move_of_a_sheet_atom_A": 0.59, "cell_moment_muB": {"r²SCAN+rVV10": 1.0, "HSE06+rVV10": 1.0, "rev-vdW-DF2": 1.0, "RPBE": 1.0}, "highest_filled_and_lowest_empty_level_from_the_upper_vacuum_eV": {"r²SCAN+rVV10": [-3.8, -3.51], "HSE06+rVV10": [-4.1, -3.5]}}, "landing_from_below": {"height_A": -3.09, "nearest_neighbours_A": {"Se": [3.69], "Pt": [3.71, 3.71]}, "guest_hirshfeld_moment_muB": 0.01, "guest_bader_charge_e": 0.86, "largest_move_of_a_sheet_atom_A": 0.14, "cell_moment_muB": {"r²SCAN+rVV10": 1.0, "HSE06+rVV10": 1.0, "rev-vdW-DF2": 1.0, "RPBE": 1.0}, "highest_filled_and_lowest_empty_level_from_the_upper_vacuum_eV": {"r²SCAN+rVV10": [-5.07, -4.62], "HSE06+rVV10": [-5.42, -4.55]}}, "top_of_the_path": {"height_A": 0.47, "nearest_neighbours_A": {"Se": [3.15, 3.15, 3.24, 3.39, 3.39, 3.39], "Pt": [3.56, 3.56, 3.78, 3.78]}, "guest_hirshfeld_moment_muB": 0.03, "guest_bader_charge_e": 0.74, "sheet_bonds_opened": ["Se–Se from 2.60 to 5.66 Å", "Se–Se from 2.61 to 4.60 Å", "Se–Se from 2.60 to 5.66 Å"], "largest_move_of_a_sheet_atom_A": 2.62, "cell_moment_muB": {"r²SCAN+rVV10": 1.0, "HSE06+rVV10": 1.0, "rev-vdW-DF2": 1.0, "RPBE": 1.0}, "highest_filled_and_lowest_empty_level_from_the_upper_vacuum_eV": {"r²SCAN+rVV10": [-5.35, -5.1], "HSE06+rVV10": [-5.55, -5.0]}, "energy_of_bending_the_sheet_alone_eV": 2.72}, "path": {"about": "From above to below, in r²SCAN+rVV10, without the finer mesh. Energies count from the landing from above, and the images' include the smearing's entropy.", "steps": [{"minimum_eV": 0.0, "height_A": 4.07, "nearest_neighbours_A": {"Se": [3.43, 3.51, 3.52]}}, {"hop": "climbed", "top_eV": 2.43, "images_height_A": [4.07, 3.53, 1.65, 0.47, -0.64, -2.63, -3.4, -3.13, -3.15], "images_eV": [0.0, 0.95, 2.25, 2.43, 2.24, 1.17, 0.72, -0.19, 1.12], "images_cell_moment_muB": [1.0, 1.0, 1.0, 1.0, 1.0, 1.0, 1.0, 1.0, 1.0], "its_dips_relaxed": [{"minimum_eV": -0.23, "height_A": -3.09, "nearest_neighbours_A": {"Se": [3.62], "Pt": [3.72, 3.77]}}]}, {"minimum_eV": 1.12, "height_A": -3.15, "nearest_neighbours_A": {"Se": [3.57, 3.62, 3.62], "Pt": [3.75, 3.76]}}, {"hop": "not climbed, as it looked far lower than the highest"}, {"minimum_eV": -0.22, "height_A": -3.09, "nearest_neighbours_A": {"Se": [3.69], "Pt": [3.71, 3.71]}}], "crosses_this_far_from_the_axis_A": 0.4, "higher_paths_tops_eV": [4.73]}, "structures": {"about": "Cartesian positions in Å, from r²SCAN+rVV10, of the guest and of 24 of the sheet's atoms about its way.", "cell": [[14.737, 0.0, 0.0], [-7.368, 12.763, 0.0], [0.0, 0.0, 17.0]], "empty": ["Se 1.89 -1.15 1.36", "Se 0.00 -0.21 -0.15", "Pt -1.84 3.14 -0.05", "Se 0.00 2.02 1.21", "Se -1.96 1.08 -1.46", "Pt 1.82 -3.24 0.06", "Se 3.75 -4.32 1.33", "Se 1.82 -5.30 -1.30", "Pt 3.67 -0.04 -0.03", "Se 5.50 -1.11 1.29", "Se 3.62 -2.17 -1.35", "Pt 1.84 3.14 -0.05", "Se 3.67 2.09 1.30", "Se 1.96 1.08 -1.46", "Se 0.00 4.22 -1.39", "Se -5.50 -1.11 1.29", "Se -3.75 -4.32 1.33", "Pt -3.67 -0.04 -0.03", "Se -1.89 -1.15 1.36", "Se -3.62 -2.17 -1.35", "Se -3.67 2.09 1.30", "Pt -1.82 -3.24 0.06", "Se 0.00 -4.28 1.34", "Se -1.82 -5.30 -1.30"], "landing_from_above": ["Cs 0.00 0.06 3.98", "Se 1.94 -1.23 1.34", "Se 0.01 -0.26 -0.36", "Pt -1.83 3.18 0.02", "Se 0.00 2.49 1.56", "Se -1.85 1.09 -1.37", "Pt 1.86 -3.29 0.02", "Se 3.74 -4.33 1.30", "Se 1.80 -5.34 -1.36", "Pt 3.66 -0.05 -0.04", "Se 5.50 -1.10 1.26", "Se 3.63 -2.18 -1.38", "Pt 1.84 3.18 0.02", "Se 3.67 2.07 1.31", "Se 1.86 1.09 -1.39", "Se 0.00 4.23 -1.32", "Se -5.49 -1.10 1.26", "Se -3.78 -4.35 1.34", "Pt -3.65 -0.05 -0.04", "Se -1.94 -1.23 1.35", "Se -3.62 -2.19 -1.36", "Se -3.67 2.07 1.32", "Pt -1.85 -3.30 0.03", "Se 0.01 -4.31 1.30", "Se -1.81 -5.34 -1.35"], "landing_from_below": ["Cs 0.00 -2.39 -3.06", "Se 1.91 -1.15 1.38", "Se 0.00 -0.23 -0.07", "Pt -1.84 3.14 -0.07", "Se 0.00 2.08 1.24", "Se -1.95 1.05 -1.46", "Pt 1.83 -3.21 0.05", "Se 3.86 -4.39 1.40", "Se 1.83 -5.28 -1.30", "Pt 3.68 -0.04 -0.02", "Se 5.51 -1.12 1.30", "Se 3.63 -2.17 -1.33", "Pt 1.84 3.14 -0.07", "Se 3.67 2.10 1.29", "Se 1.95 1.05 -1.46", "Se 0.00 4.21 -1.40", "Se -5.51 -1.12 1.30", "Se -3.86 -4.39 1.40", "Pt -3.68 -0.04 -0.02", "Se -1.91 -1.15 1.38", "Se -3.63 -2.17 -1.33", "Se -3.67 2.10 1.29", "Pt -1.83 -3.21 0.05", "Se 0.00 -4.25 1.32", "Se -1.83 -5.28 -1.30"], "top_of_the_path": ["Cs 0.00 -0.42 0.59", "Se 2.66 -1.56 1.85", "Se 0.00 0.71 -2.60", "Pt -1.86 3.18 -0.06", "Se 0.00 2.68 1.56", "Se -2.11 1.18 -1.52", "Pt 1.97 -3.36 0.24", "Se 3.87 -4.40 1.43", "Se 1.76 -5.29 -1.29", "Pt 3.73 -0.12 0.07", "Se 5.63 -1.12 1.30", "Se 3.65 -2.24 -1.25", "Pt 1.86 3.18 -0.06", "Se 3.67 2.07 1.31", "Se 2.11 1.18 -1.52", "Se 0.00 4.23 -1.38", "Se -5.63 -1.12 1.30", "Se -3.87 -4.40 1.43", "Pt -3.73 -0.12 0.07", "Se -2.66 -1.56 1.85", "Se -3.65 -2.24 -1.25", "Se -3.67 2.07 1.31", "Pt -1.97 -3.36 0.24", "Se 0.00 -4.33 1.45", "Se -1.76 -5.29 -1.29"]}, "run_times": ["relaxation with r²SCAN+rVV10 in our DFT code (3 atoms): 9 s on 8 vCPUs (AMD EPYC).", "starting structures, relaxed by the learned potential PET-MAD-S 1.6 (47 atoms): 36 s on 4 vCPUs (AMD EPYC).", "r²SCAN+rVV10 relaxations in our DFT code, with searches for lower electronic states, 38 runs (47 to 48 atoms): 65 to 821 s each on 16 vCPUs (AMD EPYC, AMD EPYC 9755, Intel Xeon).", "a search for resting places and paths, by the learned potential PET-MAD-S 1.6 (48 atoms): 674 s on 8 vCPUs (Intel Xeon).", "r²SCAN+rVV10 climbing elastic band in our DFT code, with a search for lower electronic states at its top, 5 runs (48 atoms): 1,873 to 5,882 s each on 16 vCPUs (AMD EPYC 9755, Intel Xeon).", "single points in our DFT code, with searches for lower electronic states, by r²SCAN+rVV10, rev-vdW-DF2, RPBE, 5 runs (1 to 48 atoms): 45 to 2,131 s each on 16 vCPUs (AMD EPYC, AMD EPYC 9755).", "HSE06+rVV10 single point in our DFT code, started from r²SCAN+rVV10's, with searches for lower electronic states, 4 runs (1 to 48 atoms): 14 to 83 s each on one H100.", "single points in our DFT code, with searches for lower electronic states, by r²SCAN+rVV10 (47 atoms): 231 s on 16 vCPUs (AMD EPYC 9755).", "HSE06+rVV10 single point in our DFT code, started from r²SCAN+rVV10's, with searches for lower electronic states (47 atoms): 75 s on one H200.", "r²SCAN+rVV10 relaxation of the solid metal in our DFT code (1 atoms): 14 s on 8 vCPUs (AMD EPYC)."]}